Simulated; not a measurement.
{"formula": "CuBC4N4", "space_group": "P-43m", "property": "band gap under pressure", "method": {"name": "r²SCAN, from cells of slightly less and more volume with the shape and atoms relaxed, at 0 K", "program": "dft", "known_error": "In our tests of r²SCAN on nine mostly stiff crystals without moments, the gap's dE/d ln V was on average 1.0 eV from the measured one and its dE/dP 7 meV per GPa, though a soft crystal's error per GPa can be many times that."}, "notes": ["The remaining notes are on the crystal's structure and ground state.", "The gap in r²SCAN is typically 20 to 30% too narrow, by our tests."], "values": {"gap_slope_with_pressure_meV_per_GPa": 33.7, "gap_slope_with_log_volume_eV": -2.31, "least_direct_gap_slope_with_log_volume_eV": -2.42, "hydrostatic_bulk_modulus_GPa": 68.3}, "structure": {"cell": {"a": 5.385}, "sites": [["Cu", "1a", 0, 0, 0], ["B", "1b", 0.5, 0.5, 0.5], ["C", "4e", 0.3303, 0.3303, 0.3303], ["N", "4e", 0.2067, 0.2067, 0.2067]], "relaxed_in": "r²SCAN", "starting_structure": "a measured one from the Crystallography Open Database"}, "ground_state": {"method": "r²SCAN", "program": "dft", "energy_above_hull_meV_per_atom": 492, "band_gap_eV": 3.46, "magnetic_order": "none"}, "notes_on_the_results": {"notes": ["With 2% less and more volume (steps of 0.02 in ln V), and the shape and atoms relaxed, the pressure changes by +1.45 and −1.28 GPa, which is a bulk modulus of 68.3 GPa.", "The r²SCAN gap changes by +47 meV when squeezed and by −46 meV when stretched, so dE/d ln V is −2.31 eV and dE/dP is 33.7 meV per GPa.", "The least direct gap changes by +49 meV when squeezed and by −48 meV when stretched, so its dE/d ln V is −2.42 eV and its dE/dP is 35.5 meV per GPa."]}, "run_times": {"this_property": ["r²SCAN relaxation in a fixed cell, 3 runs (10 atoms, 256 k-points): from 8 s (1 step) to 20 s (4 steps) on 4 vCPUs (AMD EPYC), summing to 40 s.", "r²SCAN single point with band energies, 3 runs (10 atoms, 54 k-points): from 5 s (bands at 17 k-points) to 6 s (bands at 21 k-points) on 4 vCPUs (AMD EPYC), summing to 17 s.", "Together these used 3.8 vCPU-minutes."]}}